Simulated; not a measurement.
{"formula": "ScFe6P4", "space_group": "P-6m2", "property": "electric field gradients and quadrupole couplings", "method": {"name": "r²SCAN", "program": "dft", "known_error": "In our tests on 74 crystals, none a known magnet or with a U, 83 quadrupole couplings lay typically 10% from the measured ones, but small ones can be far off, and in four salts with nearly degenerate d orbitals Fe's Mössbauer splittings were mostly 1.6 to 3 times too large."}, "notes": ["The gradients are for atoms at rest. Vzz is the tensor's principal value of largest size. A coupling is the size of eQVzz/h, for the isotope's tabulated quadrupole moment Q (Stone, IAEA, INDC(NDS)-0833, 2021). A site's number counts its element's sites in the structure's order.", "The remaining notes are on the crystal's structure and ground state.", "r²SCAN puts the magnetic metals Cr, Fe and Co too low in energy beside many of their compounds, so one that has been made can seem unstable, most of all where that element is among its competing phases.", "r²SCAN can give a metal moments that are too large, or that the real one lacks, and can choose the wrong order."], "caution": "The crystal's structure or ground state is in some doubt; see the notes after the results.", "values": {"sites": {"Sc": {"Vzz_1e21_V_per_m2": -1.63, "asymmetry": 0.06, "Vzz_axis": "at 40° to its shortest bond (to P)", "isotope": "45Sc", "quadrupole_coupling_size_MHz": 8.67, "highest_NQR_line_MHz": 1.86}, "Fe1": {"Vzz_1e21_V_per_m2": 5.5, "asymmetry": 0.78}, "Fe2": {"Vzz_1e21_V_per_m2": -1.68, "asymmetry": 0.3}, "P1": {"Vzz_1e21_V_per_m2": -1.63, "asymmetry": 0.12}, "P2": {"Vzz_1e21_V_per_m2": -2.9, "asymmetry": 0.49}}}, "structure": {"cell": {"a": 6.566, "c": 3.525}, "sites": [["Sc", "1a", 0, 0, 0], ["Fe", "3j", 0.5419, 0.4581, 0], ["Fe", "3k", 0.2032, 0.7968, 0.5], ["P", "1c", "1/3", "2/3", 0], ["P", "3k", 0.82, 0.18, 0.5]], "relaxed_in": "r²SCAN", "starting_structure": "a calculated one, made by putting other elements into a structure from the Materials Project or the Crystallography Open Database and relaxing it with the learned potential PET-OMat"}, "ground_state": {"method": "r²SCAN", "program": "dft", "energy_above_hull_meV_per_atom": 27, "magnetic_order": "antiferromagnetic"}, "notes_on_the_results": {"notes": ["At Fe1, Fe2, P1 and P2, a coarser mesh of k-points may change the gradient by up to a quarter, or by 0.04 × 10²¹ V/m² where it is small.", "The gradients are those of the magnetic state, whose order, uneven filling of the orbitals or slight distortion can give a site a gradient or an asymmetry that the structure's symmetry forbids. Where it makes a site's atoms differ, the largest is given. Vzz runs from +5.25 to +5.50 at Fe1, from −1.68 to −0.39 at Fe2 and from −2.90 to −2.53 at P2. An NQR line leaves out the hyperfine field of that order, which would split it.", "The remaining notes are on the crystal's structure and ground state.", "In its magnetic order, a distortion strains the crystal by up to 0.3% and shifts atoms by up to 0.02 Å, which is averaged out in the structure that is given."]}, "run_times": {"this_property": ["r²SCAN single point with electric field gradients, 2 runs (22 atoms, spin-polarised): 2.2 min (384 k-points) and 3.1 min (720 k-points) on 16 vCPUs (AMD EPYC)."]}}